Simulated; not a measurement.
{"formula": "C20H36BrCuN4", "space_group": "I-4m2", "property": "Bader charges", "method": {"name": "r²SCAN+rVV10, with Bader's analysis of the density", "program": "our DFT code", "known_error": "In our tests on over 100 crystals, our DFT code's and VASP's mean charges of an element differed by 0.01 e in the median, and by about 0.3 e at most, in perchlorates, where our DFT code's match a calculation with all the electrons."}, "notes": ["Sites are numbered by element in the order of the structure's list, and are given only where an element's atoms differ by 0.05 e or more.", "A Bader charge is not an oxidation state: in a salt it's usually smaller, and in an alloy it also counts how the atoms share the space.", "Our own script averages the atoms' charges, and gives any maximum of the density on a bond between two like atoms of a non-metal or metalloid to those atoms.", "The remaining notes are on the crystal's structure and ground state.", "r²SCAN+rVV10 puts Cu's and Ag's filled d levels too high, so such a compound's gap is typically 0.6 to 1.1 eV too narrow, and can close."], "structure": {"cell": {"a": 15.107, "c": 5.504}, "sites": [["N", "8i", 0.1694, 0, 0.3079], ["H", "8i", 0.3902, 0, 0.336], ["H", "16j", 0.0585, 0.3224, 0.8727], ["H", "16j", 0.0847, 0.2041, 0.2771], ["H", "16j", 0.081, 0.3214, 0.3126], ["H", "16j", 0.1425, 0.2556, 0.5208], ["Cu", "2a", 0, 0, 0], ["C", "8i", 0.1042, 0, 0.1963], ["C", "8i", 0.2532, 0, 0.4337], ["C", "8i", 0.3265, 0, 0.2427], ["C", "16j", 0.083, 0.2582, 0.4085], ["Br", "2c", 0, 0.5, 0.25]], "relaxed_in": "r²SCAN+rVV10", "starting_structure": "a measured one from the Crystallography Open Database"}, "values": {"mean_charges_e": {"N": -1.52, "H": 0.03, "Cu": 0.74, "C": 0.25, "Br": -0.77}, "charges_of_unlike_sites_e": {"H1": 0.08, "H2": 0.02, "H3": 0.02, "H4": 0.06, "H5": 0.01, "C1": 0.87, "C2": 0.43, "C3": -0.02, "C4": -0.02}, "mean_basin_volumes_Å3": {"N": 18.0, "H": 7.0, "Cu": 13.9, "C": 9.9, "Br": 40.3}}, "ground_state": {"method": "r²SCAN+rVV10", "program": "our DFT code", "energy_above_hull_meV_per_atom": 157, "magnetic_order": "none"}, "notes_on_the_results": {"notes": ["The basins leave out 8% of the cell, where the density is under 0.001 electrons per bohr³."]}, "run_times": {"this_property": ["Our DFT code, r²SCAN+rVV10 single point with Bader charges (62 atoms, 81 k-points): 52 s on 16 vCPUs (Intel Xeon)."]}}